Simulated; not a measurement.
{"formula": "Ba2ZnNbO6", "space_group": "Fm-3m", "property": "plasma frequency and Fermi velocity", "method": {"name": "r²SCAN", "program": "The DFT code and BoltzTraP2 26.3.1", "known_error": "In our tests on 28 metals, its plasma frequencies missed the measured ones by 13% in the median and were mostly too high, most of all in the magnets Fe and FeSn, at 1.7 and 2.6 times the measured."}, "notes": ["BoltzTraP2 interpolated the bands from 897 irreducible k-points. The sums over the Fermi surface are at 300 K, without spin–orbit coupling. The plasma frequency is Drude's, unscreened. All electrons are taken to have one mean free path λ, which isn't calculated. Correlations that make electrons heavier are left out.", "These are the figures of the magnetic order that is given, and can change much with that order.", "The remaining notes are on the crystal's structure and ground state.", "r²SCAN can give a metal moments that are too large, or that the real one lacks, and can choose the wrong order."], "caution": "The crystal's structure or ground state is in some doubt; see the notes after the results.", "values": {"plasma_frequency_eV": 2.34, "rms_fermi_velocity_1e5_m_per_s": 2.4, "resistivity_times_mean_free_path_1e-16_ohm_m2": 25.4, "spin_polarisation_of_current_percent": -99}, "structure": {"cell": {"a": 8.158}, "sites": [["Ba", "8c", 0.25, 0.25, 0.25], ["Zn", "4a", 0, 0, 0], ["Nb", "4b", 0.5, 0.5, 0.5], ["O", "24e", 0.2563, 0, 0]], "relaxed_in": "r²SCAN", "starting_structure": "a calculated one from the Alexandria database"}, "ground_state": {"method": "r²SCAN", "program": "dft", "energy_above_hull_meV_per_atom": 84, "magnetic_order": "ferromagnetic"}, "notes_on_the_results": {"notes": ["The mean plasma frequency is 0.14 eV for the majority spin and 2.34 eV for the minority spin, which add in squares. In these sums the two spins have 0.01 and 0.49 states per eV and atom, with root-mean-square velocities of 1.16 and 2.41 × 10⁵ m/s. With one relaxation time, the current's spin polarisation is 99%, in favour of the minority spin.", "The remaining notes are on the crystal's structure and ground state.", "The crystal's carriers and moments are those of holes in its anions' p bands. A functional without exact exchange spreads such holes too far, and so can a hybrid on the same symmetric structure. A real crystal would probably trap them, on single anions or in bonds between two, and not be a magnetic metal."]}, "run_times": {"this_property": ["r²SCAN single point with band energies (10 atoms, 9×9×9 k-mesh, bands at 29 k-points, spin-polarised): 39 s on 4 vCPUs (Intel Xeon).", "r²SCAN single point with band energies, 9 runs (10 atoms, 9×9×9 k-mesh, spin-polarised): from 7 s (bands at 72 k-points) to 19 s (bands at 320 k-points) on 16 vCPUs (AMD EPYC), summing to 2.0 min.", "BoltzTraP2, band interpolation and Boltzmann transport, 5 runs (10 atoms, 11 bands): from 5 s (72 irreducible k-points) to 19 s (897 irreducible k-points) on 4 vCPUs (AMD EPYC), summing to 44 s.", "Together these used 38 vCPU-minutes."]}}